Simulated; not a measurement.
{"molecule": "Sb(CF3)2", "what": "The cross section and rate for the ionisation of bis(trifluoromethyl)antimony by electrons, with its polarisability, in the gas", "formula": "C2F6Sb", "ligands": {"CF3": "trifluoromethyl"}, "about": "Each species is calculated as one molecule in vacuum, in its lowest form found. Molecules are chosen to fill series, and some have never been made.", "series": ["The ions of M(CF3)2, in the gas", "The ions of SbX2, in the gas", "The ions of Sb(CF3)ₙ, in the gas"], "method": {"structure": "The lowest form found of the neutral, a doublet, from starts that the learned potential OrbMol-v2 proposed. It was relaxed in ωB97X-D3(BJ), in PySCF.", "cross_section": "The binary-encounter-Bethe (BEB) model of Kim and Rudd (Phys. Rev. A 50, 3954), a formula with no fitted constant, on the binding and kinetic energies of Hartree–Fock orbitals from PySCF 2.15.1. Those are in def2-TZVP. The level with the largest share (93%) of the orbital that ωB97X-D3(BJ)'s ion lacks is moved to ωB97M-V's vertical ionisation energy, as is any that lies above that, and the others keep Hartree–Fock's energies, which are often too deep. The rates depend strongly on those levels, so they're rougher than the peak. It's the total over all the ions that a collision gives, but leaves out excitation followed by autoionisation. Orbitals of like energies are listed together. Atoms beyond Ne have that basis uncontracted, and SBKJC core potentials, after Huo and Kim (Chem. Phys. Lett. 319, 576). Ionisation from those cores is left out.", "on_G₀W₀'s_levels": "The same sum, on ωB97X-D3(BJ)'s orbitals in that basis, with their binding energies from PySCF's G₀W₀ (density-fitted, by analytic continuation), and with no level moved. Each estimates a band of the photoelectron spectrum, without spin–orbit coupling, though beyond about 20 eV a real band often breaks up into satellites. Levels that DFT puts deeper than 40 eV only keep DFT's energies, and are marked so. A level's make-up is Löwdin's, in the free atoms' orbitals. Each spin has levels of its own, which only roughly stand for the ion's multiplets.", "dipole_and_polarisability": "ωB97M-V without its VV10 term, in PySCF, with all electrons in x2c-TZVPPall and diffuse functions. The polarisability is the electronic part alone, from the dipole in small static fields."}, "checks_against_measurements": ["On 13 measured peak cross sections of main-group molecules (etchants, CO2 and halides of Si, Ga, Ge and Sn), BEB on Hartree–Fock's levels is off by a mean of 1.54 Å² (20.6%), and it misses the limits that were set beforehand (20% in values, 50% in their differences, and 85% of those with the right sign). Its mean signed error is -9.8%, and its largest is 3.71 Å². Its differences between related molecules are 38% off, and 10 of the 11 that are clearly not zero have the right sign. On those 13, BEB on G₀W₀'s levels is off by 22.7%, and misses the limits too. On 7 more (alcohols, oxides of nitrogen and C2H2), which are too few to judge, the two are off by 12.5% and 20.6%, or 16.1% and 19.5% with a rough value for SiMe4.", "The rates, and the cross sections away from the peak, aren't checked.", "On 240 measured photoelectron bands up to 20 eV, of 50 small closed-shell molecules with no metal (matched in order), G₀W₀ is off by a mean of 0.24 eV (1.6%) and at most 1.0 eV, which passes the limit of 3% that was set beforehand. On 58 measured first bands of closed shells, many with heavy atoms, G₀W₀ is off by a mean of 0.15 eV (1.3%) and at most 0.5 eV, which passes the limit of 3% that was set beforehand. Radicals' aren't checked.", "On 16 measured polarisabilities (of hydrides, halides, three metallocenes and OsO4), ωB97M-V is off by a mean of 0.31 Å³ (3.6%), which passes the limit of 6% that was set beforehand, as do its trends. It had no case like this one, so this counts as unchecked."], "vertical_ionisation_energy_eV": {"ωB97M-V": 9.4, "PBE0-D3(BJ)": 9.4, "r²SCAN-D4": 9.42, "B2GP-PLYP-D3(BJ)": 9.4, "CCSD(T)": 9.4}, "Hartree–Fock_orbitals_[binding_eV,kinetic_eV,electrons]": [[10.2, 13.3, 1, "moved to the ionisation energy"], [11.4, 30.1, 1], [11.8, 34.5, 1], [13.2, 56.3, 2], [17.8, 60.3, 1], [17.9, 94.4, 3], [18.0, 89.5, 3], [18.3, 90.4, 6], [19.0, 52.1, 1], [19.5, 84.8, 8], [21.9, 67.2, 2], [22.4, 75.3, 8], [23.4, 49.8, 2], [26.5, 77.7, 3], [26.8, 69.3, 1], [44.6, 105.4, 8], [47.1, 91.7, 4], [313.2, 436.5, 4], [716.9, 1013.4, 12]], "BEB_cross_section_Å²": {"10 eV": 0.0714, "12 eV": 0.346, "15 eV": 1.02, "20 eV": 2.22, "30 eV": 5.58, "50 eV": 9.41, "70 eV": 11.0, "100 eV": 11.6, "200 eV": 10.5, "500 eV": 6.86, "1000 eV": 4.36}, "its_peak": {"eV": 106, "Å²": 11.6}, "BEB_rate_coefficient_for_Maxwellian_electrons_m³_per_s": {"kT = 2 eV": {"value": 1.8e-16, "with_the_methods'_highest_and_lowest_ionisation_energies": [1.8e-16, 1.8e-16]}, "kT = 3 eV": {"value": 1.4e-15, "with_the_methods'_highest_and_lowest_ionisation_energies": [1.4e-15, 1.4e-15]}, "kT = 5 eV": {"value": 9.5e-15, "with_the_methods'_highest_and_lowest_ionisation_energies": [9.4e-15, 9.5e-15]}, "kT = 10 eV": {"value": 5.7e-14, "with_the_methods'_highest_and_lowest_ionisation_energies": [5.7e-14, 5.7e-14]}}, "on_G₀W₀'s_levels": {"G₀W₀_levels_[binding_eV,kinetic_eV,electrons,make-up]": [[9.6, 15.4, 1, "92% Sb 5p"], [11.0, 38.8, 1, "44% Sb 5p, 22% F 2p"], [11.3, 41.3, 1, "42% Sb 5p, 24% F 2p"], [12.0, 62.2, 2, "44% F 2p, 22% Sb 5p"], [15.3, 96.5, 4, "100% F 2p"], [15.9, 91.7, 8, "98% F 2p"], [16.3, 55.8, 1, "60% F 2p, 38% Sb 5s"], [16.9, 54.5, 1, "58% F 2p, 39% Sb 5s"], [16.9, 84.8, 8, "99% F 2p"], [19.3, 61.8, 2, "63% F 2p, 28% C 2p"], [20.2, 77.1, 8, "75% F 2p"], [20.8, 45.6, 2, "40% F 2p, 31% C 2p"], [23.4, 83.8, 2, "57% F 2p, 20% F 2s"], [23.6, 68.7, 2, "42% F 2p, 22% C 2s"], [38.1, 105.8, 8, "83% F 2s"], [40.7, 90.1, 4, "69% F 2s"], [286.6, 436.0, 4, "100% C 1s", "DFT's"], [675.0, 1012.8, 12, "100% F 1s", "DFT's"]], "BEB_cross_section_Å²": {"10 eV": 0.0445, "12 eV": 0.34, "15 eV": 1.06, "20 eV": 2.96, "30 eV": 7.15, "50 eV": 11.5, "70 eV": 13.2, "100 eV": 13.8, "200 eV": 12.3, "500 eV": 7.93, "1000 eV": 5.01}, "its_peak": {"eV": 102, "Å²": 13.8}, "BEB_rate_coefficient_for_Maxwellian_electrons_m³_per_s": {"kT = 2 eV": 1.9e-16, "kT = 3 eV": 1.6e-15, "kT = 5 eV": 1.2e-14, "kT = 10 eV": 7.1e-14}, "agreement": "Its first level, at 9.58 eV, is 1% above ωB97M-V's vertical ionisation energy without its spin–orbit shift. Its peak is 18% above that on Hartree–Fock's levels, and its rate at kT = 3 eV is 15% above theirs."}, "in_ωB97M-V": {"dipole_moment_D": 2.71, "mean_polarisability_Å³": 10.7}, "atoms_in_ωB97X-D3(BJ)_Å": "Sb 0.000 0.000 0.000; F -2.447 -1.626 0.572; C -2.064 -0.342 0.694; F -2.910 0.399 -0.056; F -2.256 0.012 1.977; F 0.302 -2.385 1.792; C 0.829 -1.153 1.686; F 2.161 -1.301 1.509; F 0.653 -0.540 2.870", "run_times": ["ωB97X-D3(BJ) relaxations of a neutral species, with its vibrations, and its single points in four functionals and with spin–orbit coupling, and its ions at that structure, its Hartree–Fock orbitals and its dipole in small fields, in PySCF (9 atoms): 1,407 s on 8 vCPUs (AMD EPYC).", "ωB97X-D3(BJ) single points of a neutral and its cation, with the neutral's Hartree–Fock orbitals and G0W0 levels, in PySCF (9 atoms): 192 s on 8 vCPUs (AMD EPYC)."]}